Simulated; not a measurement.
{"formula": "Ba5LaPd4", "space_group": "C2/m", "property": "relaxed structure and formation energy", "method": {"name": "r²SCAN", "program": "dft", "known_error": "On alloys and other crystals with few anions or none in our tests, it missed measured formation enthalpies by 0.05 eV per atom and volumes by 1.5% on average. Its competing phases and elements may have used any of our builds. Put on one zero, their energies agreed within 0.13 meV per atom in nine of ten, but about one magnetic run in fifty ended in another state."}, "notes": ["A learned potential took the relaxation's first steps, and DFT finished it. No distortion of lower symmetry was looked for, except any that an order of spins or orbitals brings, so the crystal may be unstable against one.", "The hull is built from a list of measured and predicted phases of these elements, in the same method. Most of those were relaxed by a learned potential and then loosely by DFT, which in a few left the potential's cell as it was.", "In our tests the cohesive energies of 22 transition metals missed by 0.4 eV per atom on average, and a compound carries its elements' errors in proportion.", "The states at the Fermi level are averaged over about 0.1 eV.", "A label such as Ba1 counts that element's sites, in the structure's order.", "Our list of phases has no other structure of this formula, so none was compared."], "values": {"formation_energy_eV_per_atom": -0.514, "energy_above_hull_meV_per_atom": 45, "cohesive_energy_eV_per_atom": 3.57, "band_gap_eV": 0.0, "states_at_fermi_level_per_eV_per_atom": 0.54, "unenhanced_sommerfeld_coefficient_mJ_per_K2_per_mol_of_atoms": 1.28, "density_g_per_cm3": 5.36, "volume_Å3_per_atom": 38.74, "magnetic_order": "none", "dimensions_of_bonding": 3, "is_polar": false, "nearest_neighbours_Å": {"La–Pd": 3.04, "Ba–Pd": 3.09}, "neighbours": {"Ba1": "4 Pd at 3.32 Å [square, angles 86 to 94°]", "Ba2": "4 Pd (2 at 3.13, 1 at 3.15 and 1 at 3.34 Å)", "Ba3": "3 Pd (2 at 3.09 and 1 at 3.10 Å)", "La": "6 Pd (2 at 3.04 and 4 at 3.06 Å) [octahedron, angles 84 to 96°]", "Pd1": "1 La at 3.04 Å and 5 Ba (2 at 3.09, 2 at 3.13 and 1 at 3.34 Å)", "Pd2": "2 La at 3.06 Å and 4 Ba (1 at 3.10, 1 at 3.15 and 2 at 3.32 Å)"}, "lowest_mixture_of_other_formulas": [{"formula": "Ba2Pd", "space_group": "R3m", "share_of_atoms": 0.6, "formation_energy_eV_per_atom": -0.452, "structure_is_from": "OQMD"}, {"formula": "BaLaPd2", "space_group": "P2_1/m", "share_of_atoms": 0.4, "formation_energy_eV_per_atom": -0.719, "structure_is_by_analogy": true}], "energy_above_that_mixture_meV_per_atom": 45}, "structure": {"cell": {"a": 19.682, "b": 4.536, "c": 8.937, "beta": 103.79}, "sites": [["Ba", "2a", 0, 0, 0], ["Ba", "4i", 0.3334, 0, 0.6543], ["Ba", "4i", 0.3399, 0, 0.1811], ["La", "2c", 0, 0, 0.5], ["Pd", "4i", 0.1592, 0, 0.583], ["Pd", "4i", 0.498, 0, 0.7281]], "relaxed_in": "r²SCAN", "before_relaxation": {"source": "a calculated one from the Alexandria database", "space_group": "C2/m", "cell": {"a": 19.814, "b": 4.567, "c": 8.965, "beta": 104.13}, "sites": [["Ba", "2a", 0, 0, 0], ["Ba", "4i", 0.3324, 0, 0.6564], ["Ba", "4i", 0.3392, 0, 0.1768], ["La", "2c", 0, 0, 0.5], ["Pd", "4i", 0.1582, 0, 0.5832], ["Pd", "4i", 0.4979, 0, 0.7261]]}}, "notes_on_the_results": {"notes": ["The formation energy is relative to bcc Ba, double hcp La and fcc Pd (ferromagnetic in r²SCAN, unlike the real metal; the moments lower that metal by about 10 meV per Pd atom).", "No lower state came from starting with parallel spins."]}, "run_times": {"relaxation_and_ground_state": ["The learned potential PET-MAD, first guess at the structure, which DFT may not use (10 atoms): 14 s on 4 vCPUs (AMD EPYC).", "r²SCAN single point, 2 runs (10 atoms): 22 s (96 k-points, light settings) and 28 s (24 k-points, spin-polarised) on 4 vCPUs (AMD EPYC).", "r²SCAN single point, 2 runs (10 atoms, 96 k-points, spin-polarised, light settings): 13 to 14 s each on 16 vCPUs (AMD EPYC).", "r²SCAN relaxation, 2 runs (10 atoms): 17 s (120 k-points, 6 steps) and 19 s (270 k-points, 2 steps) on 16 vCPUs (AMD EPYC).", "r²SCAN single point with band energies (10 atoms, 135 k-points, bands at 196 k-points): 16 s on 16 vCPUs (AMD EPYC).", "Together these used 25 vCPU-minutes."]}}